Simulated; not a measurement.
{"formula": "CaCuTeF", "space_group": "P4/nmm", "property": "phonon spectrum", "method": {"name": "harmonic phonons by finite displacements in r²SCAN", "program": "The DFT code for the forces and phonopy 4.13 for the interpolation, with our own scripts for the force constants and sums", "known_error": "In our tests of r²SCAN on insulators without moments, the highest optical frequency at Γ, without any longitudinal shift, was typically 1.3% from the measured one (91 crystals) and the entropy at 298 K 1.2% (62), with nine in ten within about 6 and 4%, but one soft polar mode was 30% too low."}, "notes": ["The force constants are from frozen waves at 7 distinct wavevectors, on a superlattice that is at least 11 Å across.", "The LO–TO splitting is from Born charges and ε∞ found by perturbation theory with r²SCAN.", "The optical frequencies at Γ are without the shift of the longitudinal modes.", "The sums over the modes are given whether or not the crystal survives to each temperature, and leave out anharmonicity and thermal expansion.", "An instability between the calculated wavevectors could be missed, as could a weak one to a uniform strain.", "The Debye temperature is that of a Debye spectrum with the same mean frequency, and can lie far from the usual one, which rests on the sound waves.", "The dispersion's lines are in the reciprocal axes of the conventional cell, and run from Γ up to the wave that doubles the primitive cell. A point with * is interpolated, which is least sure for the lowest branches, and can make a real mode imaginary. At ζ = 0 the longitudinal modes have their shift for that direction.", "The values leave out spin–orbit coupling.", "The remaining notes are on the crystal's structure and ground state.", "r²SCAN puts Cu's and Ag's filled d levels too high, so such a compound's gap is typically 0.6 to 1.1 eV too narrow, and can close.", "With spin–orbit coupling a gap in r²SCAN is usually too narrow, so it needn't be nearer the real one than the gap without."], "caution": "Some of these results are doubtful; see the notes after them.", "structure": {"origin_choice": 2, "cell": {"a": 4.064, "c": 9.116}, "sites": [["Ca", "2c", 0.25, 0.25, 0.364], ["Cu", "2a", 0.75, 0.25, 0], ["Te", "2c", 0.25, 0.25, 0.8142], ["F", "2b", 0.75, 0.25, 0.5]], "relaxed_in": "r²SCAN", "starting_structure": "a calculated one from the Alexandria database"}, "values": {"has_imaginary_modes": null, "highest_frequency_cm-1": 398, "optical_frequencies_at_gamma_cm-1": [36, 36, 81, 81, 108, 109, 123, 123, 131, 131, 139, 147, 170, 170, 226, 229, 230, 230, 283, 290, 290], "highest_longitudinal_frequency_at_gamma_cm-1": 398, "frequencies_at_zone_boundary_cm-1": {"Z": [6, 6, 39, 39, 55, 84, 84, 89, 110, 112, 112, 139, 139, 158, 161, 168, 168, 227, 227, 231, 231, 289, 289, 398], "X": [35, 35, 52, 52, 81, 81, 120, 120, 123, 123, 141, 141, 145, 145, 154, 154, 219, 219, 246, 246, 257, 257, 288, 288], "R": [36, 36, 55, 55, 81, 81, 109, 109, 123, 123, 142, 142, 145, 145, 158, 158, 219, 219, 244, 244, 257, 257, 292, 292], "A": [41, 41, 62, 62, 94, 94, 130, 130, 133, 133, 153, 153, 156, 156, 162, 162, 187, 187, 241, 241, 241, 241, 315, 315], "M": [42, 42, 58, 58, 94, 94, 136, 136, 137, 137, 151, 151, 152, 152, 158, 158, 187, 187, 240, 240, 242, 242, 316, 316]}, "dispersion_cm-1": {"(ζ, 0, 0)": {"ζ = 0": [0, 0, 0, 36, 36, 81, 82, 108, 109, 123, 131, 131, 138, 139, 147, 170, 170, 226, 229, 230, 283, 283, 290, 290], "ζ = 1/8*": [18, 20, 38, 41, 48, 85, 86, 101, 107, 124, 131, 137, 139, 145, 146, 167, 181, 213, 229, 231, 274, 287, 289, 290], "ζ = 1/4*": [29, 41, 42, 58, 59, 96, 97, 100, 109, 126, 130, 143, 146, 148, 150, 160, 198, 204, 232, 235, 262, 280, 285, 297], "ζ = 3/8*": [33, 39, 52, 56, 67, 92, 104, 116, 128, 129, 130, 142, 147, 149, 151, 155, 205, 221, 238, 244, 253, 270, 283, 295], "ζ = 1/2": [35, 35, 52, 52, 81, 81, 120, 120, 123, 123, 141, 141, 145, 145, 154, 154, 219, 219, 246, 246, 257, 257, 288, 288]}, "(ζ, ζ, 0)": {"ζ = 0": [0, 0, 0, 36, 36, 81, 82, 108, 109, 123, 131, 131, 138, 139, 147, 170, 170, 226, 229, 230, 283, 283, 290, 290], "ζ = 1/8*": [25, 36, 45, 48, 51, 90, 91, 97, 101, 132, 133, 138, 140, 146, 148, 175, 181, 207, 223, 233, 269, 278, 294, 296], "ζ = 1/4*": [39, 47, 56, 56, 73, 93, 97, 113, 126, 134, 137, 144, 146, 149, 150, 178, 207, 210, 213, 237, 246, 257, 303, 306], "ζ = 3/8*": [40, 43, 58, 60, 88, 93, 117, 126, 137, 139, 143, 147, 152, 152, 153, 171, 198, 207, 231, 232, 240, 248, 312, 312], "ζ = 1/2": [42, 42, 58, 58, 94, 94, 136, 136, 137, 137, 151, 151, 152, 152, 158, 158, 187, 187, 240, 240, 242, 242, 316, 316]}, "(0, 0, ζ)": {"ζ = 0": [0, 0, 0, 36, 36, 81, 81, 109, 117, 123, 123, 131, 131, 139, 170, 170, 171, 226, 229, 230, 230, 290, 290, 398], "ζ = 1/8*": [3, 3, 18, 36, 36, 82, 82, 109, 113, 121, 121, 133, 133, 142, 170, 170, 170, 226, 228, 230, 230, 289, 289, 398], "ζ = 1/4*": [6, 6, 34, 37, 37, 83, 83, 104, 109, 117, 117, 136, 136, 148, 168, 169, 169, 226, 228, 230, 230, 289, 289, 398], "ζ = 3/8*": [6, 6, 38, 38, 48, 84, 84, 94, 110, 113, 113, 138, 138, 154, 164, 168, 168, 227, 227, 231, 231, 289, 289, 398], "ζ = 1/2": [6, 6, 39, 39, 55, 84, 84, 89, 110, 112, 112, 139, 139, 158, 161, 168, 168, 227, 227, 231, 231, 289, 289, 398]}}, "density_of_states": {"bin_width_cm-1": 20, "percent_of_modes": [0, 6, 10, 3, 7, 6, 13, 18, 4, 2, 5, 8, 6, 2, 5, 4, 0, 0, 0, 0]}, "mean_frequency_cm-1": 155, "mean_frequency_by_element_cm-1": {"Ca": 172, "Cu": 93, "Te": 110, "F": 244}, "debye_temperature_of_the_mean_frequency_K": 297, "widest_gap_cm-1": 0, "zero_point_energy_meV_per_atom": 28.7, "vibrational_free_energy_meV_per_atom": {"50 K": 28, "100 K": 23, "200 K": 0, "298 K": -33, "600 K": -178, "1000 K": -430}, "vibrational_entropy_J_per_K_mol_atoms": {"50 K": 5.4, "100 K": 14.2, "200 K": 27.9, "298 K": 37.0, "600 K": 54.0, "1000 K": 66.6}, "isochoric_heat_capacity_J_per_K_mol_atoms": {"50 K": 8.7, "100 K": 16.6, "200 K": 22.1, "298 K": 23.6, "600 K": 24.6, "1000 K": 24.8}, "isochoric_specific_heat_at_298_K_J_per_g_K": 0.377, "mean_on_site_force_constant_N_per_m": {"Ca": 78, "Cu": 39, "Te": 108, "F": 70}, "rms_displacement_along_one_axis_at_298_K_Å": null, "rms_displacement_along_one_axis_at_0_K_Å": null, "rms_displacement_by_axis_at_298_K_Å": null}, "ground_state": {"method": "r²SCAN", "program": "dft", "energy_above_hull_meV_per_atom": 49, "magnetic_order": "none"}, "notes_on_the_results": {"notes": ["The mode of 6 cm⁻¹ at Z is within the calculation's noise of zero, and so might be imaginary.", "The zone's boundary is listed only where a wave doubles the cell. The softest mode there has 42% of its kinetic energy on Te, 36% on Cu and 16% on Ca, and moves the atoms mostly perpendicular to c. Cu moves furthest.", "The spectrum has no gap wider than 6 cm⁻¹.", "A mode at Γ or on the zone's boundary is too soft, beside the calculation's noise, to be sure of its frequency or that it's real, so the displacements are unsettled and may be far off, and the sums at 50 to 200 K are less sure than the rest."]}, "run_times": {"this_property": ["r²SCAN single point, 9 runs (8 atoms, 144 k-points): 8 to 19 s each on 4 vCPUs (AMD EPYC), summing to 2.2 min.", "r²SCAN single point, 22 runs: from 10 s (16 atoms, 72 k-points) to 29 s (32 atoms, 36 k-points) on 16 vCPUs (AMD EPYC), summing to 6.6 min.", "r²SCAN DFPT permittivity and Born charges with their ground state (8 atoms, 100 k-points, 324-point k-mesh for the density and further k-points of its own for the field's response): 35 s on 4 vCPUs (AMD EPYC).", "phonopy, phonon spectrum and thermal properties from given force constants (8 atoms): 2 s on 4 vCPUs (AMD EPYC).", "phonopy, phonon density of states from given force constants (8 atoms): 2 s on 4 vCPUs (AMD EPYC).", "phonopy, phonon dispersion from given force constants (8 atoms): 2 s on 4 vCPUs (AMD EPYC).", "Together these used 2.0 vCPU-hours."]}}